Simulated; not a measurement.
{"formula": "CaLaIr2Zn", "space_group": "Imm2", "property": "electric field gradients and quadrupole couplings", "method": {"name": "r²SCAN", "program": "dft", "known_error": "These runs use's own PAW data, which differ from the ground state's."}, "notes": ["The gradients are for atoms at rest. Vzz is the tensor's principal value of largest size. A coupling is the size of eQVzz/h, for the isotope's tabulated quadrupole moment Q (Stone, IAEA, INDC(NDS)-0833, 2021).", "Spin–orbit coupling is left out, which can move the gradients at and beside Ir. In our tests it moved some heavy elements' by next to nothing, and Bi's in Bi₂Se₃ by over half."], "caution": "Some of these results are doubtful; see the notes after them.", "values": {"sites": {"Ca": {"Vzz_1e21_V_per_m2": -3.75, "asymmetry": 0.84, "isotope": "43Ca", "quadrupole_coupling_size_MHz": 3.7, "highest_NQR_line_MHz": 0.731}, "La": {"Vzz_1e21_V_per_m2": -13.3, "asymmetry": 0.5, "isotope": "139La", "quadrupole_coupling_size_MHz": 66.0, "highest_NQR_line_MHz": 13.8}, "Ir": {"Vzz_1e21_V_per_m2": -36.0, "asymmetry": 0.57, "Vzz_axis": "towards a neighbouring Ir", "isotope": "191Ir", "quadrupole_coupling_size_MHz": 711, "highest_NQR_line_MHz": 374}, "Zn": {"Vzz_1e21_V_per_m2": 11.0, "asymmetry": 0.47, "isotope": "67Zn", "quadrupole_coupling_size_MHz": 32.3, "highest_NQR_line_MHz": 9.32}}}, "structure": {"cell": {"a": 4.188, "b": 5.788, "c": 8.695}, "sites": [["Ca", "2a", 0, 0, 0], ["La", "2a", 0, 0, 0.409], ["Ir", "4d", 0, 0.2722, 0.7037], ["Zn", "2b", 0, 0.5, 0.2128]], "relaxed_in": "r²SCAN", "starting_structure": "a guess, made by putting other elements into another crystal's structure, and relaxing or resizing it with learned potentials"}, "ground_state": {"method": "r²SCAN", "program": "dft", "energy_above_hull_meV_per_atom": 0, "magnetic_order": "none"}, "notes_on_the_results": {"notes": ["By Löwdin's projections in the DFT code, Ir's d orbitals hold 8.26 electrons, and dxy + dx²−y² − (dxz + dyz)/2 − dz² is +0.14, with z along the axis of Vzz. These counts move charge from anions to cations, so they compare only between sites with like neighbours, and to about 0.03 electron. A positive imbalance makes Vzz more positive, but uneven p orbitals, which aren't counted, often outweigh it.", "The gradient at Ir is less sure than the known error says.", "At Ca, La and Zn, a coarser mesh of k-points may change the gradient by up to a quarter, or by 0.04 × 10²¹ V/m² where it is small.", "Where the asymmetry is near 1, Vzz's sign and axis say little."]}, "run_times": {"this_property": ["r²SCAN single point with electric field gradients (5 atoms, 4,000 k-points): 3.7 min on 4 vCPUs (Intel Xeon).", "r²SCAN single point with electric field gradients on a coarser k-mesh as a check (5 atoms, 1,944 k-points): 97 s on 4 vCPUs (Intel Xeon).", "r²SCAN single point (5 atoms, 864 k-points): 35 s on 4 vCPUs (AMD EPYC).", "Together these used 24 vCPU-minutes."]}}